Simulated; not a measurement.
{"material": "MoSSe on PtSeTe", "family": "stacked monolayers of transition-metal dichalcogenides", "design": {"first": "PtSeTe", "second": "MoSSe"}, "what": "The band offsets of one monolayer on another. The barrier for an electron is the second sheet's conduction edge less the first's, and for a hole the first's valence edge less the second's. Where a sheet's two faces are of different elements, the one named last faces the other sheet. A polar sheet's free structure may be given either way up. No sheet's stability was tested. Structures are Cartesian, in Å.", "method": "Each free sheet is relaxed in r²SCAN+rVV10 within its structure type, after a rough relaxation in PBEsol. Its band edges against the vacuum are HSE06's, with r²SCAN's shift by spin–orbit coupling. A slightly strained common cell, relaxed in r²SCAN+rVV10, adds the dipole that joining makes. It stands for a twisted or incommensurate stack, on which the spacing and binding depend. The sheets' mixing of states and screening of each other are left out, as are excitons, and an alloy is one ordered cell. All is in VASP, without spin polarisation.", "check_against_measurements": {"summary": "Five measured barriers for electrons, all between dichalcogenides of Mo, W or Pt, were missed by 0.07 eV on average, and the difference between two that share a sheet by 0.13 eV, against 0.29 for predicting no change. Three are differences of excitons' energies that neglect their binding, so are probably too small (Baranowski 2017, Catanzaro 2023, Zhao 2024), one is converted from a valence offset (Li 2021, with Goryca 2019's gaps), and the only one from tunnelling spectra was missed by 0.26 eV (Zhang 2025). No polar sheet, no sheet of Zr, Hf or Pd, and no gap or binding energy was checked.", "properties": {"barrier for electrons": {"bar": "missed, with only five measured junctions and four independent changes, where it asks for six of each (their error in a change was 0.13 eV, against 0.29 for predicting none)", "least_change_taken_as_resolved": "0.3 eV"}}, "failed": {"barrier for holes": "an error in a change of 1.12 eV, against a bar of 0.35 and 1.07 for predicting no change, mostly through three doubtful measurements among nine"}}, "caution": "Some of these results are doubtful; see the notes after them.", "first": {"name": "PtSeTe", "formula": "PtTeSe", "structure_type": "octahedra, like CdI₂", "edges_against_the_facing_vacuum_eV": {"r2SCAN": {"valence": -4.976, "conduction": -3.849}, "HSE06": {"valence": -5.115, "conduction": -3.682}, "HSE06_with_spin_orbit_shift": {"valence": -4.844, "conduction": -3.713}}, "edges_in_this_cell's_zone": ["Γ", "0.82 Å⁻¹ from Γ"], "gap_eV": 1.131, "least_direct_gap_eV": 1.656, "vacuum_rise_from_far_to_facing_side_eV": -0.883, "before_relaxing": {"symbols": ["Se", "Pt", "Te"], "cell": [[3.6608, 0.0, 0.0], [-1.8304, 3.170346, 0.0], [0.0, 0.0, 17.188142]], "positions": [[-0.0, 2.113564, 7.0], [0.0, 0.0, 8.444454], [1.8304, 1.056782, 10.188142]]}, "relaxed": {"symbols": ["Se", "Pt", "Te"], "cell": [[3.832608, 0.0, 0.0], [-1.916304, 3.319136, 0.0], [0.0, 0.0, 16.727501]], "positions": [[-0.0, 2.212757, 7.0], [-0.0, 0.0, 8.309944], [1.916304, 1.106379, 9.727501]]}}, "second": {"name": "MoSSe", "formula": "MoSeS", "structure_type": "trigonal prisms, like MoS₂", "edges_against_the_facing_vacuum_eV": {"r2SCAN": {"valence": -5.475, "conduction": -3.816}, "HSE06": {"valence": -5.696, "conduction": -3.662}, "HSE06_with_spin_orbit_shift": {"valence": -5.606, "conduction": -3.668}}, "edges_in_this_cell's_zone": ["K", "K"], "gap_eV": 1.938, "least_direct_gap_eV": 1.938, "vacuum_rise_from_far_to_facing_side_eV": -0.748, "before_relaxing": {"symbols": ["S", "Mo", "Se"], "cell": [[3.1571, 0.0, 0.0], [-1.57855, 2.734129, 0.0], [0.0, 0.0, 17.374148]], "positions": [[-0.0, 1.822753, 7.0], [0.0, 0.0, 8.576602], [-0.0, 1.822753, 10.374148]]}, "relaxed": {"symbols": ["S", "Mo", "Se"], "cell": [[3.239897, 0.0, 0.0], [-1.619949, 2.805833, 0.0], [0.0, 0.0, 17.215508]], "positions": [[-0.0, 1.870555, 7.0], [-0.0, 0.0, 8.522285], [-0.0, 1.870555, 10.215508]]}}, "alignment": "type I, with both carriers lowest in PtSeTe", "barriers_from_first_into_second_eV": {"electron": 0.096, "hole": 0.711}, "stack": {"principal_strains": [[-0.0119, -0.0119], [0.0123, 0.0123]], "spacing_A": 3.675, "rigid_binding_meV_per_A2": 15.9, "rise_of_second_sheet_by_the_dipole_eV": 0.051, "before_relaxing": {"symbols": ["Se", "Pt", "Te", "Se", "Pt", "Te", "Se", "Pt", "Te", "S", "Mo", "Se", "S", "Mo", "Se", "S", "Mo", "Se", "S", "Mo", "Se"], "cell": [[6.559512, 0.0, 0.0], [3.279756, 5.680703, 0.0], [0.0, 0.0, 23.372009]], "positions": [[2.186504, 0.0, 7.0], [0.0, 0.0, 8.309944], [4.373008, 3.787136, 9.727501], [5.46626, 1.893568, 7.0], [3.279756, 1.893568, 8.309944], [4.373008, -0.0, 9.727501], [2.186504, 3.787136, 7.0], [6.559512, 3.787136, 8.309944], [1.093252, 1.893568, 9.727501], [3.589756, 2.063568, 16.372009], [1.949878, 3.010352, 14.849724], [3.589756, 2.063568, 13.156501], [6.869511, 2.063568, 16.372009], [5.229634, 3.010352, 14.849724], [6.869511, 2.063568, 13.156501], [5.229634, 4.903919, 16.372009], [0.31, 0.17, 14.849724], [5.229634, 4.903919, 13.156501], [8.50939, 4.903919, 16.372009], [3.589756, 0.17, 14.849724], [8.50939, 4.903919, 13.156501]]}, "relaxed": {"symbols": ["Se", "Pt", "Te", "Se", "Pt", "Te", "Se", "Pt", "Te", "S", "Mo", "Se", "S", "Mo", "Se", "S", "Mo", "Se", "S", "Mo", "Se"], "cell": [[6.559512, 0.0, 0.0], [3.279756, 5.680703, 0.0], [0.0, 0.0, 23.639479]], "positions": [[2.185265, -0.001647, 7.000372], [-0.000461, -0.000645, 8.334355], [4.370327, 3.782121, 9.777429], [5.468042, 1.893154, 7.0], [3.279896, 1.893329, 8.327126], [4.367935, 0.004742, 9.77597], [8.744742, 3.788317, 7.000074], [6.559033, 3.787185, 8.333094], [7.66001, 1.893034, 9.771541], [3.588973, 2.063518, 16.638206], [1.949679, 3.009379, 15.129909], [3.590019, 2.062208, 13.444215], [6.868242, 2.063969, 16.639479], [5.227439, 3.011851, 15.129859], [6.864838, 2.065744, 13.45565], [5.229512, 4.904644, 16.638758], [0.310689, 0.170027, 15.130476], [5.234063, 4.907473, 13.448241], [8.509365, 4.903699, 16.638953], [3.591185, 0.169979, 15.128922], [8.513886, 4.900686, 13.451001]]}}, "notes_on_the_results": {"warnings": ["One barrier is too near zero for this method to settle the type of alignment."]}, "run_times": ["r²SCAN+rVV10 relaxation of a free sheet in VASP, on 8×8 k-points (3 atoms): 278 s on 16 vCPUs (AMD EPYC).", "r²SCAN and HSE06 bands of a free sheet in VASP, on 12×12 k-points (3 atoms): 87 s on 16 vCPUs (Intel Xeon).", "r²SCAN bands of a free sheet with spin–orbit coupling in VASP, on 24×24 k-points (3 atoms): 518 s on 16 vCPUs (AMD EPYC).", "r²SCAN+rVV10 relaxation of a free sheet in VASP, on 10×10 k-points (3 atoms): 259 s on 16 vCPUs (AMD EPYC).", "r²SCAN and HSE06 bands of a free sheet in VASP, on 18×18 k-points (3 atoms): 279 s on 16 vCPUs (Intel Xeon).", "r²SCAN bands of a free sheet with spin–orbit coupling in VASP, on 36×36 k-points (3 atoms): 435 s on 16 vCPUs (Intel Xeon).", "r²SCAN+rVV10 search for the stack's spacing in VASP, on 4×4 k-points (21 atoms): 563 s on 16 vCPUs (Intel Xeon).", "r²SCAN+rVV10 relaxation of the stack in VASP, on 4×4 k-points (21 atoms): 615 s on 16 vCPUs (Intel Xeon).", "r²SCAN+rVV10 energy and dipole of the stack in VASP, on 4×4 k-points (21 atoms): 331 s on 16 vCPUs (Intel Xeon).", "r²SCAN+rVV10 energy and dipole of the stack's lower sheet in VASP, on 4×4 k-points (9 atoms): 117 s on 16 vCPUs (AMD EPYC).", "r²SCAN+rVV10 energy and dipole of the stack's upper sheet in VASP, on 4×4 k-points (12 atoms): 184 s on 16 vCPUs (AMD EPYC)."]}